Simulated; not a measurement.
{"property": "migration barrier, by several methods", "host": "SiC", "host_structure": "3C", "defect": "interstitial Ni", "charge": 0, "unpaired_electrons": 0, "definition": "The highest point of the lowest path that was found on which the guest can travel without end in at least one direction, counted from the defect's lowest form (a form is a relaxed local minimum), at a fixed charge and spin. As for diffusion in equilibrium, the path needn't pass through that form, though a guest that starts there has to get out of it first. The guest may take a host atom's site while that atom stays beside it (within 3.3 Å for the lowest form, unless the path has a lower one, and about 4.7 Å on the way, or 0.3 Å more in the larger cell). It leaves out the energy to form the defect, and any trapping at others. That path is r²SCAN's, for travel in all three dimensions. A rough first look in r²SCAN tried the charges +2, +1 and 0. This one was taken as the lowest of those over part of the gap. It needn't be the stable one at a given Fermi level.", "in_every_method": "The structures are r²SCAN's, in fixed supercells on the host's r²SCAN lattice, and the other methods' values are at those. A method shares the doubts of those that it builds on. There is no zero-point, thermal or spin–orbit term, and the two functionals have no added dispersion term. The values are for supercells with no spin polarisation, and a state with opposite moments on two parts of the defect can be lower.", "check_against_measurements": "Only the two functionals were set against measurements of anything like this defect. The search can miss a lower form or path, which no later method would mend, and a measured barrier can include trapping or be along a harder direction.", "methods": [{"method": "r²SCAN", "program": "dft", "how": "Plane-wave PAW DFT, on the host's r²SCAN lattice, with the supercell fixed and all atoms free. Forms were relaxed from many starts and joined by climbing-image elastic bands, in r²SCAN at 420 eV, in 128 sites with one mean-value k-point. The search then went on from its low forms and hops in 250 sites with one mean-value k-point. In all it took 37 relaxations and 14 bands in r²SCAN. r²SCAN's barrier is from single points on the deciding structures, at 520 eV with 2×2×2 k-points. Those runs were made earlier, and aren't among the times below.", "known_error": "It missed 10 loosely measured barriers of interstitials, most in nitrides, by 0.43 eV on average (at worst 1.15 too low).", "barrier_eV": 2.4}, {"method": "HSE06", "program": "dft", "how": "r²SCAN's value, plus the change from r²SCAN to HSE06 in self-consistent single points, in 128 sites at 520 eV with one mean-value k-point.", "known_error": "With its own structures it did about as well as r²SCAN on those.", "barrier_eV": 2.3}, {"method": "RPA+ on r²SCAN's orbitals", "program": "dft", "how": "r²SCAN's value, plus the change from r²SCAN to exact exchange with random-phase correlation and a local short-range correction, evaluated once on r²SCAN's orbitals. That is for the whole cell of 128 sites at 500 eV, without the cores' correlation, at the one k-point (½, ½, 0).", "known_error": "It wasn't checked on this sort of defect, and was no nearer than r²SCAN to other guests' measured barriers. Another k-point moved its change by up to 0.24 eV in a test with a small gap, and by 0.03 or less in four others.", "barrier_eV": 2.46, "each_run_with_its_scf": ["23.5 minutes on 32 vCPUs, with 24 GiB", "23.0 minutes on 32 vCPUs, with 24 GiB"]}, {"method": "RPA+ on HSE06's orbitals", "program": "dft", "how": "HSE06's value, plus the change from HSE06 to exact exchange with random-phase correlation and a local short-range correction, evaluated once on HSE06's orbitals. That is for the whole cell of 128 sites at 500 eV, without the cores' correlation, at the one k-point (½, ½, 0).", "known_error": "It wasn't checked on this sort of defect, and was no nearer than r²SCAN to other guests' measured barriers. Other k-points moved its change by up to 0.05 eV in five hops in Si and Ge.", "barrier_eV": 2.43, "each_run_with_its_scf": ["26.8 minutes on 32 vCPUs, with 39 GiB", "26.9 minutes on 32 vCPUs, with 38 GiB"]}, {"method": "CCSD(T) embedded in RPA+", "program": "dft", "how": "The value in RPA+ on HSE06's orbitals, plus the change when coupled cluster with singles, doubles and perturbative triples replaces it for 50 electrons on and around 1 Ni, 4 C and 7 Si, in the same cell and at the same k-point. It keeps about 8 to 11 virtual natural orbitals for each occupied one, with an MP2 correction for more. The rest of the crystal stays in RPA+.", "known_error": "It wasn't checked on this sort of defect, and was no nearer than r²SCAN to other guests' measured barriers. A larger region or more virtual orbitals moved it by up to 0.03 eV in five simple closed-shell hops.", "doubts": ["Some of these results are doubtful; see the notes after them."], "barrier_eV": 2.84, "each_run_with_its_scf_and_rpa": ["54.5 minutes on 32 vCPUs, with 40 GiB", "60.1 minutes on 32 vCPUs, with 40 GiB"], "notes_on_the_results": {"doubts": ["The region's orbitals weren't clearly set apart from the rest in both structures, so the two regions may not be alike.", "It changes RPA+ by unusually much, and no larger region or basis confirmed that."]}}], "warnings_in_those_runs": {"correlation_precision": "With these settings, the correlated method runs partly below double precision."}, "structures": {"about": "r²SCAN's places in the smaller cell, in Å, of the atoms near the change, at the minimum and then at the saddle, where like atoms are paired by nearness. The saddle needn't lie beside the minimum, so the arrows needn't show a single hop, and an atom's periodic image may be nearer to the guest than the place that is shown. A star marks CCSD(T)'s region.", "unit_cell_ang": [[4.356, 0.0, 0.0], [0.0, 4.356, 0.0], [0.0, 0.0, 4.356]], "supercell_ang": [[0.0, 8.713, 8.713], [8.713, 0.0, 8.713], [8.713, 8.713, 0.0]], "atoms": ["Ni* 0.00 0.00 0.00 → -0.97 0.96 -0.95", "C* 1.15 1.15 -1.13 → 1.14 1.10 -1.09", "C* -1.15 -1.15 -1.13 → -1.10 -1.14 -1.09", "C* -1.14 1.14 1.16 → -1.10 1.10 1.15", "C* 1.14 -1.14 1.16 → 1.08 -1.09 1.10", "Si* -2.26 0.00 0.01 → -2.32 -0.10 0.10", "Si* 0.00 2.26 0.01 → 0.09 2.32 0.10", "Si* 0.00 0.00 -2.25 → 0.09 -0.09 -2.31", "Si* -2.18 2.18 -2.17 → -2.21 2.21 -2.21", "Si* 2.26 0.00 0.01 → 2.18 0.00 0.01", "Si* 0.00 -2.26 0.01 → 0.00 -2.18 0.01", "Si* 0.00 0.00 2.27 → 0.00 0.00 2.19", "C -3.28 1.10 -1.09 → -3.32 1.08 -1.07", "C -1.10 3.28 -1.09 → -1.08 3.32 -1.07", "C -1.10 1.10 -3.27 → -1.08 1.08 -3.32"]}, "run_times": ["r²SCAN single point, in the DFT code, 2 runs (129 atoms): 10 to 11 s each on 16 vCPUs (AMD EPYC).", "HSE06 single point, in the DFT code, 2 runs (129 atoms): 43 s each on 16 vCPUs (AMD EPYC).", "RPA+ single point on r²SCAN's orbitals, in the DFT code, 2 runs (129 atoms): 1,383 to 1,413 s each on 32 vCPUs (AMD EPYC).", "RPA+ single point on HSE06's orbitals, in the DFT code, 2 runs (129 atoms): 1,609 to 1,617 s each on 32 vCPUs (AMD EPYC).", "CCSD(T) within RPA+ single point on HSE06's orbitals, in the DFT code, 2 runs (129 atoms): 3,275 to 3,607 s each on 32 vCPUs (AMD EPYC)."]}